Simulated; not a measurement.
{"material": "PbZr₀.₂₅Hf₀.₇₅O₃/Sr₀.₅Pb₀.₅SnO₃ on Sr₀.₅Pb₀.₅SnO₃(001)", "family": "junctions of perovskite oxides", "design": {"substrate": "Sr0.5Pb0.5SnO3", "face": "001", "first": "PbZr0.25Hf0.75O3", "second": "Sr0.5Pb0.5SnO3"}, "junction": "PbZr₀.₂₅Hf₀.₇₅O₃/Sr₀.₅Pb₀.₅SnO₃ on Sr₀.₅Pb₀.₅SnO₃(001)", "structure": "perovskite", "substrate": "Sr₀.₅Pb₀.₅SnO₃", "face": "(001)", "method": {"program": "dft", "version": "0.2.0 for most permittivities and relaxations of superlattices", "settings": "PAW at 520 eV. Each layer is relaxed in r²SCAN as a strained bulk crystal. Its band edges are those of a dielectric-dependent hybrid, which is PBE0 with its share of exact exchange set once to the inverse of the layer's electronic permittivity in r²SCAN. r²SCAN adds the shifts from a finer k-mesh and from spin–orbit coupling. The potentials at the atoms of an r²SCAN superlattice line up the two layers, whose middles are held while the interfaces relax, and the barriers are the mean of its two interfaces'."}, "check_against_measurements": {"summary": "The barrier for holes was compared with five measured junctions (Schafranek et al., 2011; Treske et al., 2015; Baniecki et al., 2017; Kim et al., 2019; Hoffmann et al., 2026), which are too few for a verdict. Two of the five are photoemission values that their authors think 0.3 and 0.4 eV too small, and two more junctions were left out since laboratories disagree. Its mean error was 0.58 eV in a value, more than the measured values' mean size of 0.34 eV, and 0.43 eV in a change between two junctions, which beats predicting no change (0.73 eV) only through one of the five. Two barriers calculated as 1.1 eV were measured as 0.16 and 0.30 eV, and one calculated as −0.54 eV as 0.15 eV. HSE06, which hadn't been chosen beforehand, did better on the same five, with 0.37 eV in a value and 0.16 eV in a change. The barrier for electrons did worse than predicting no change, with a mean error of 1.2 eV on six junctions, whose values were derived from valence offsets and gaps, or from tunnelling fits that their authors call underestimates (Kim et al., 2017 and 2019; Cho et al., 2021). Alloys and the gaps are unchecked.", "properties": {"barrier for holes": {"bar": "missed, with too few cases, an error in a change of 0.43 eV, against a bar of 0.35 and 0.73 for predicting no change, and an error in a value of 0.58 eV, against a bar of 0.17", "least_change_taken_as_resolved": "0.75 eV"}}, "failed": {"barrier for electrons": "an error in a change of 0.83 eV, against a bar of 0.13 and 0.27 for predicting no change"}}, "warnings": "An alloy is one small ordered cell, the interfaces are undoped, and the atoms don't vibrate. Whether a layer could be grown, or would relax its strain, separate or take another structure, is untested. Each bulk layer keeps a centre of inversion, so a ferroelectric is calculated unpolarised. The superlattice's free planes can polarise. In five junctions with a titanate, barring their moves in the plane changed the r²SCAN line-up by up to 0.05 eV. Relaxed in the DFT code's r²SCAN, eleven alloys' lattice constants lay from 0.1% below to 0.8% above the interpolated ones, so an alloy's strains can be out by that much. Two B cations in equal amounts are in rock-salt order, whose gap may be far from a random alloy's. The layers share an AO plane at one interface and a BO₂ plane at the other, and the barriers are the mean of the two. Those planes leave no charge even where the cations' valences differ, so any electron gas is left out.", "definitions": "The barrier for electrons is the second layer's conduction edge less the first's, and that for holes is the first's valence edge less the second's. Of the four methods, the last is the result, and the only one that the check against measurements speaks of. The substrate only sets the lattice in the plane. Strain is positive under tension, against a lattice that in an alloy is interpolated linearly between calculated ones.", "barriers_from_the_first_layer_into_the_second_eV": {"r²SCAN": {"electrons": -1.004, "holes": 0.1}, "HSE06": {"electrons": -1.02, "holes": 0.233}, "dielectric-dependent hybrid": {"electrons": -0.932, "holes": 0.392}, "that hybrid with spin–orbit coupling": {"electrons": -0.566, "holes": 0.382}}, "calculated_alignment": "staggered (type II)", "layers": [{"material": "PbZr₀.₂₅Hf₀.₇₅O₃", "is_an_ordered_model_of_an_alloy": true, "strains_along_the_cell_vectors_in_the_plane_percent": [-1.39, -1.39], "principal_strains_in_the_plane_percent": [-1.39, -1.39], "strain_along_the_growth_percent": 1.25, "mean_bonds_A": {"Zr–O": 2.096, "Hf–O": 2.082}, "mean_B_O_B_angles_degrees": {"in the plane": 156.6, "across the plane": 161.3}, "electronic_permittivity_r2scan": 5.82, "share_of_exact_exchange": 0.172, "orbitals_of_the_edges_r2scan": {"valence": {"O 2p": 0.758, "Pb 6s": 0.233}, "conduction": {"O 2s": 0.15, "O 2p": 0.086, "Zr 4d": 0.015, "Hf 5s": 0.008, "Hf 6s": 0.006, "Hf 5d": 0.035, "Pb 6p": 0.694}}, "gap_eV": {"r²SCAN": 3.131, "HSE06": 3.697, "dielectric-dependent hybrid": 3.844, "that hybrid with spin–orbit coupling": 3.474}, "structure_before_relaxing_A": {"symbols": ["O", "O", "O", "O", "O", "O", "O", "O", "O", "O", "O", "O", "Zr", "Hf", "Hf", "Hf", "Pb", "Pb", "Pb", "Pb"], "cell": [[5.741, 0.0, 0.0], [0.0, 5.741, 0.0], [0.0, 0.0, 8.3025]], "positions": [[1.291725, 1.578775, -0.207576], [4.162225, 1.291725, 0.207576], [1.578775, 4.449275, -0.207576], [4.449275, 4.162225, 0.207576], [0.287031, 0.0, 2.075625], [2.583469, 2.8705, 2.075625], [1.291725, 1.578775, 4.358827], [4.162225, 1.291725, 3.943674], [1.578775, 4.449275, 4.358827], [4.449275, 4.162225, 3.943674], [-0.287031, 0.0, 6.226875], [3.157531, 2.8705, 6.226875], [0.0, 0.0, 0.0], [2.8705, 2.8705, 0.0], [0.0, 0.0, 4.15125], [2.8705, 2.8705, 4.15125], [2.8705, 0.0, 2.075625], [0.0, 2.8705, 2.075625], [2.8705, 0.0, 6.226875], [0.0, 2.8705, 6.226875]]}, "structure_after_relaxing_A": {"symbols": ["O", "O", "O", "O", "O", "O", "O", "O", "O", "O", "O", "O", "Zr", "Hf", "Hf", "Hf", "Pb", "Pb", "Pb", "Pb"], "cell": [[5.741, 0.0, 0.0], [0.0, 5.741, 0.0], [0.001165, -0.00306, 8.335523]], "positions": [[1.185096, 1.692772, 8.092496], [4.042244, 1.184004, 0.239344], [1.699922, 4.553936, 8.096179], [4.557069, 4.045168, 0.243027], [0.34313, 0.042126, 2.092988], [2.533911, 2.912651, 2.083592], [1.207486, 1.661252, 4.411289], [4.078388, 1.207842, 3.924711], [1.663778, 4.530098, 4.410812], [4.534679, 4.076688, 3.924234], [5.399035, -0.045186, 6.242535], [3.208254, 2.825289, 6.25193], [0.0, -0.0, 0.0], [2.8705, 2.8705, 0.0], [0.000583, -0.00153, 4.167761], [2.871083, 2.86897, 4.167761], [2.867944, -0.088616, 2.089082], [0.002194, 2.785006, 2.091657], [2.874221, 0.085557, 6.24644], [-0.001029, 2.952934, 6.243866]]}}, {"material": "Sr₀.₅Pb₀.₅SnO₃", "is_an_ordered_model_of_an_alloy": true, "strains_along_the_cell_vectors_in_the_plane_percent": [0.0, 0.0], "principal_strains_in_the_plane_percent": [-0.0, -0.0], "strain_along_the_growth_percent": -0.04, "mean_bonds_A": {"Sn–O": 2.064}, "mean_B_O_B_angles_degrees": {"in the plane": 159.1, "across the plane": 158.7}, "electronic_permittivity_r2scan": 4.73, "share_of_exact_exchange": 0.211, "orbitals_of_the_edges_r2scan": {"valence": {"O 2p": 0.749, "Sn 5p": 0.009, "Pb 6s": 0.234}, "conduction": {"O 2s": 0.147, "O 2p": 0.262, "Sn 5s": 0.53, "Sr 5s": 0.016, "Pb 6s": 0.041}}, "gap_eV": {"r²SCAN": 2.227, "HSE06": 2.91, "dielectric-dependent hybrid": 3.304, "that hybrid with spin–orbit coupling": 3.29}, "structure_before_relaxing_A": {"symbols": ["O", "O", "O", "O", "O", "O", "O", "O", "O", "O", "O", "O", "Sn", "Sn", "Sn", "Sn", "Sr", "Pb", "Sr", "Pb"], "cell": [[5.741, 0.0, 0.0], [0.0, 5.741, 0.0], [0.0, 0.0, 8.119]], "positions": [[1.291725, 1.578775, -0.202975], [4.162225, 1.291725, 0.202975], [1.578775, 4.449275, -0.202975], [4.449275, 4.162225, 0.202975], [0.28705, 0.0, 2.02975], [2.58345, 2.8705, 2.02975], [1.291725, 1.578775, 4.262475], [4.162225, 1.291725, 3.856525], [1.578775, 4.449275, 4.262475], [4.449275, 4.162225, 3.856525], [-0.28705, 0.0, 6.08925], [3.15755, 2.8705, 6.08925], [0.0, 0.0, 0.0], [2.8705, 2.8705, 0.0], [0.0, 0.0, 4.0595], [2.8705, 2.8705, 4.0595], [2.8705, 0.0, 2.02975], [0.0, 2.8705, 2.02975], [2.8705, 0.0, 6.08925], [0.0, 2.8705, 6.08925]]}, "structure_after_relaxing_A": {"symbols": ["O", "O", "O", "O", "O", "O", "O", "O", "O", "O", "O", "O", "Sn", "Sn", "Sn", "Sn", "Sr", "Pb", "Sr", "Pb"], "cell": [[5.741, 0.0, 0.0], [0.0, 5.741, 0.0], [0.0, 0.0, 8.115604]], "positions": [[1.287262, 1.582371, 7.800512], [4.112065, 1.24575, 0.253524], [1.628935, 4.49525, 7.86208], [4.453738, 4.158629, 0.315092], [0.378753, 0.066716, 2.028901], [2.495457, 2.912011, 2.028901], [1.287262, 1.582371, 4.372894], [4.112065, 1.24575, 3.804278], [1.628935, 4.49525, 4.311326], [4.453738, 4.158629, 3.74271], [5.362247, -0.066716, 6.086703], [3.245543, 2.828989, 6.086703], [0.0, 0.0, -0.0], [2.8705, 2.8705, -0.0], [0.0, 0.0, 4.057802], [2.8705, 2.8705, 4.057802], [2.8963, -0.130599, 2.028901], [-0.04305, 2.775096, 2.028901], [2.8447, 0.130599, 6.086703], [0.04305, 2.965904, 6.086703]]}}], "superlattice": {"thicknesses_A": {"PbZr₀.₂₅Hf₀.₇₅O₃": 22.9, "Sr₀.₅Pb₀.₅SnO₃": 26.4}, "atoms_held": [1, 3, 6, 8, 11, 14, 17, 20, 23, 26, 29, 31, 34, 36, 39, 42, 45, 48, 51, 53, 56, 59, 63, 66, 70, 73, 76, 79, 82, 85, 89, 92, 95, 98, 102, 105, 108, 111, 115, 118], "structure_before_relaxing_A": {"symbols": ["O", "O", "O", "O", "O", "O", "O", "O", "O", "O", "O", "O", "O", "O", "O", "O", "O", "O", "O", "O", "O", "O", "O", "O", "O", "O", "O", "O", "O", "O", "O", "O", "O", "Zr", "Zr", "Zr", "Hf", "Hf", "Hf", "Hf", "Hf", "Hf", "Hf", "Hf", "Pb", "Pb", "Pb", "Pb", "Pb", "Pb", "Pb", "Pb", "Pb", "Pb", "Pb", "O", "O", "O", "O", "O", "O", "O", "O", "O", "O", "O", "O", "O", "O", "O", "O", "O", "O", "O", "O", "O", "O", "O", "O", "O", "O", "O", "O", "O", "O", "O", "O", "O", "O", "O", "O", "O", "O", "O", "Sn", "Sn", "Sn", "Sn", "Sn", "Sn", "Sn", "Sn", "Sn", "Sn", "Sn", "Sn", "Sn", "Sr", "Sr", "Sr", "Pb", "Pb", "Pb", "Sr", "Sr", "Sr", "Sr", "Pb", "Pb", "Pb"], "cell": [[5.741, 0.0, 0.0], [0.0, 5.741, 0.0], [0.003204, -0.008415, 49.298401]], "positions": [[1.187135, 1.687417, 49.055374], [1.185096, 1.692772, 8.092496], [1.186261, 1.689712, 16.428019], [4.043409, 1.180944, 8.574867], [4.044574, 1.177884, 16.91039], [1.701961, 4.548581, 49.059057], [1.699922, 4.553936, 8.096179], [1.701087, 4.550876, 16.431702], [4.558234, 4.042108, 8.57855], [4.559399, 4.039048, 16.914073], [0.34313, 0.042126, 2.092988], [0.344295, 0.039066, 10.428511], [0.34546, 0.036006, 18.764034], [2.533911, 2.912651, 2.083592], [2.535076, 2.909591, 10.419115], [2.536241, 2.906531, 18.754638], [1.207486, 1.661252, 4.411289], [1.208651, 1.658192, 12.746812], [1.209816, 1.655132, 21.082335], [4.078388, 1.207842, 3.924711], [4.079553, 1.204782, 12.260234], [4.080718, 1.201722, 20.595757], [1.663778, 4.530098, 4.410812], [1.664943, 4.527038, 12.746335], [1.666108, 4.523978, 21.081858], [4.534679, 4.076688, 3.924234], [4.535844, 4.073628, 12.259757], [4.537009, 4.070568, 20.59528], [5.399035, 5.695814, 6.242535], [5.4002, 5.692754, 14.578058], [3.208254, 2.825289, 6.25193], [3.209419, 2.822229, 14.587453], [3.210584, 2.819169, 22.922976], [-0.0, -0.0, 0.0], [0.001165, 5.73794, 8.335523], [0.00233, 5.73488, 16.671046], [2.871665, 2.86744, 8.335523], [2.87283, 2.86438, 16.671046], [0.000583, 5.73947, 4.167761], [0.001748, 5.73641, 12.503284], [0.002913, 5.73335, 20.838807], [2.871083, 2.86897, 4.167761], [2.872248, 2.86591, 12.503284], [2.873413, 2.86285, 20.838807], [2.867944, 5.652384, 2.089082], [2.869109, 5.649324, 10.424605], [2.870274, 5.646264, 18.760128], [0.002194, 2.785006, 2.091657], [0.003359, 2.781946, 10.42718], [0.004524, 2.778886, 18.762703], [2.874221, 0.085557, 6.24644], [2.875386, 0.082497, 14.581963], [5.739971, 2.952934, 6.243866], [5.741136, 2.949874, 14.579389], [5.742301, 2.946814, 22.914912], [1.290466, 1.573956, 24.636497], [1.290466, 1.573956, 32.752101], [1.290466, 1.573956, 40.867705], [4.115269, 1.237335, 25.205113], [4.115269, 1.237335, 33.320717], [4.115269, 1.237335, 41.436321], [4.112065, 1.24575, 0.253524], [1.632139, 4.486835, 24.698065], [1.632139, 4.486835, 32.813669], [1.632139, 4.486835, 40.929273], [4.456942, 4.150214, 25.266681], [4.456942, 4.150214, 33.382285], [4.456942, 4.150214, 41.497889], [4.453738, 4.158629, 0.315092], [0.381957, 0.058301, 26.98049], [0.381957, 0.058301, 35.096094], [0.381957, 0.058301, 43.211698], [2.498661, 2.903596, 26.98049], [2.498661, 2.903596, 35.096094], [2.498661, 2.903596, 43.211698], [1.290466, 1.573956, 29.324483], [1.290466, 1.573956, 37.440087], [1.290466, 1.573956, 45.555691], [4.115269, 1.237335, 28.755867], [4.115269, 1.237335, 36.871471], [4.115269, 1.237335, 44.987075], [1.632139, 4.486835, 29.262915], [1.632139, 4.486835, 37.378519], [1.632139, 4.486835, 45.494123], [4.456942, 4.150214, 28.694299], [4.456942, 4.150214, 36.809903], [4.456942, 4.150214, 44.925507], [5.365451, 5.665869, 22.922688], [5.365451, 5.665869, 31.038292], [5.365451, 5.665869, 39.153896], [5.365451, 5.665869, 47.2695], [3.248747, 2.820574, 31.038292], [3.248747, 2.820574, 39.153896], [3.248747, 2.820574, 47.2695], [0.003204, 5.732585, 24.951589], [0.003204, 5.732585, 33.067193], [0.003204, 5.732585, 41.182797], [2.873704, 2.862085, 24.951589], [2.873704, 2.862085, 33.067193], [2.873704, 2.862085, 41.182797], [2.8705, 2.8705, -0.0], [0.003204, 5.732585, 29.009391], [0.003204, 5.732585, 37.124995], [0.003204, 5.732585, 45.240599], [2.873704, 2.862085, 29.009391], [2.873704, 2.862085, 37.124995], [2.873704, 2.862085, 45.240599], [2.899504, 5.601986, 26.98049], [2.899504, 5.601986, 35.096094], [2.899504, 5.601986, 43.211698], [5.701154, 2.766681, 26.98049], [5.701154, 2.766681, 35.096094], [5.701154, 2.766681, 43.211698], [2.847904, 0.122184, 22.922688], [2.847904, 0.122184, 31.038292], [2.847904, 0.122184, 39.153896], [2.847904, 0.122184, 47.2695], [0.046254, 2.957489, 31.038292], [0.046254, 2.957489, 39.153896], [0.046254, 2.957489, 47.2695]]}, "structure_after_relaxing_A": {"symbols": ["O", "O", "O", "O", "O", "O", "O", "O", "O", "O", "O", "O", "O", "O", "O", "O", "O", "O", "O", "O", "O", "O", "O", "O", "O", "O", "O", "O", "O", "O", "O", "O", "O", "Zr", "Zr", "Zr", "Hf", "Hf", "Hf", "Hf", "Hf", "Hf", "Hf", "Hf", "Pb", "Pb", "Pb", "Pb", "Pb", "Pb", "Pb", "Pb", "Pb", "Pb", "Pb", "O", "O", "O", "O", "O", "O", "O", "O", "O", "O", "O", "O", "O", "O", "O", "O", "O", "O", "O", "O", "O", "O", "O", "O", "O", "O", "O", "O", "O", "O", "O", "O", "O", "O", "O", "O", "O", "O", "O", "Sn", "Sn", "Sn", "Sn", "Sn", "Sn", "Sn", "Sn", "Sn", "Sn", "Sn", "Sn", "Sn", "Sr", "Sr", "Sr", "Pb", "Pb", "Pb", "Sr", "Sr", "Sr", "Sr", "Pb", "Pb", "Pb"], "cell": [[5.741, 0.0, 0.0], [0.0, 5.741, 0.0], [0.003204, -0.008415, 49.298401]], "positions": [[1.282601, 1.611128, 49.041076], [1.185096, 1.692772, 8.092496], [1.187521, 1.691056, 16.429161], [4.043409, 1.180944, 8.574867], [4.048017, 1.180139, 16.909752], [1.66933, 4.496694, 49.079914], [1.699922, 4.553936, 8.096179], [1.701871, 4.551603, 16.436852], [4.558234, 4.042108, 8.57855], [4.565603, 4.035637, 16.918151], [0.340111, 0.058111, 2.106777], [0.344295, 0.039066, 10.428511], [0.339802, 0.055994, 18.771213], [2.521044, 2.907264, 2.094792], [2.535076, 2.909591, 10.419115], [2.537776, 2.882338, 18.755813], [1.198117, 1.673592, 4.412067], [1.208651, 1.658192, 12.746812], [1.242267, 1.626301, 21.117552], [4.077481, 1.205106, 3.934022], [4.079553, 1.204782, 12.260234], [4.065561, 1.18221, 20.640522], [1.673328, 4.538386, 4.412477], [1.664943, 4.527038, 12.746335], [1.674454, 4.528571, 21.086796], [4.544325, 4.069437, 3.927454], [4.535844, 4.073628, 12.259757], [4.543354, 4.065007, 20.586438], [5.400844, 5.692712, 6.245513], [5.4002, 5.692754, 14.578058], [3.203955, 2.830992, 6.250755], [3.209419, 2.822229, 14.587453], [3.212336, 2.817852, 22.90395], [0.007215, -0.008817, 0.022028], [0.001165, 5.73794, 8.335523], [0.004299, 5.735889, 16.674708], [2.871665, 2.86744, 8.335523], [2.874069, 2.866551, 16.671656], [0.004594, 5.738652, 4.172284], [0.001748, 5.73641, 12.503284], [0.003288, 5.72947, 20.851197], [2.871118, 2.867399, 4.169405], [2.872248, 2.86591, 12.503284], [2.874499, 2.876666, 20.835156], [2.878486, 5.65001, 2.072048], [2.869109, 5.649324, 10.424605], [2.870499, 5.674703, 18.782729], [-0.009604, 2.772382, 2.110713], [0.003359, 2.781946, 10.42718], [0.002713, 2.776282, 18.752201], [2.8761, 0.080883, 6.247654], [2.875386, 0.082497, 14.581963], [5.739806, 2.953783, 6.247336], [5.741136, 2.949874, 14.579389], [5.775928, 2.942725, 22.909857], [1.28336, 1.575612, 24.622767], [1.290466, 1.573956, 32.752101], [1.289509, 1.574061, 40.869193], [4.105297, 1.224871, 25.18661], [4.115269, 1.237335, 33.320717], [4.113621, 1.234043, 41.434628], [4.083756, 1.237047, 0.244199], [1.636703, 4.489114, 24.686857], [1.632139, 4.486835, 32.813669], [1.633341, 4.486704, 40.927517], [4.464461, 4.137149, 25.248087], [4.456942, 4.150214, 33.382285], [4.459158, 4.147869, 41.495719], [4.487397, 4.102828, 0.293937], [0.377387, 0.053387, 26.971381], [0.381957, 0.058301, 35.096094], [0.382029, 0.053829, 43.208086], [2.500845, 2.903601, 26.970227], [2.498661, 2.903596, 35.096094], [2.501081, 2.908364, 43.211441], [1.284089, 1.577529, 29.314797], [1.290466, 1.573956, 37.440087], [1.283352, 1.581929, 45.548876], [4.10839, 1.229251, 28.752304], [4.115269, 1.237335, 36.871471], [4.108432, 1.229066, 44.985779], [1.635866, 4.489338, 29.254066], [1.632139, 4.486835, 37.378519], [1.648055, 4.497176, 45.489732], [4.462248, 4.142331, 28.690298], [4.456942, 4.150214, 36.809903], [4.471035, 4.13426, 44.936708], [5.39785, 5.679232, 22.909429], [5.36768, 5.665383, 31.035214], [5.365451, 5.665869, 39.153896], [5.403644, 5.697502, 47.255112], [3.245885, 2.818324, 31.034714], [3.248747, 2.820574, 39.153896], [3.253505, 2.80726, 47.273579], [9.5e-05, 5.728013, 24.940444], [0.003204, 5.732585, 33.067193], [0.00303, 5.731326, 41.180134], [2.874529, 2.859445, 24.936632], [2.873704, 2.862085, 33.067193], [2.874347, 2.861094, 41.182846], [2.869205, 2.875259, 0.035496], [0.00196, 5.730853, 29.003284], [0.003204, 5.732585, 37.124995], [0.005866, 5.727744, 45.232082], [2.873389, 2.859831, 29.002494], [2.873704, 2.862085, 37.124995], [2.874624, 2.861111, 45.24371], [2.898174, 5.596534, 26.970295], [2.899504, 5.601986, 35.096094], [2.900358, 5.597131, 43.21021], [5.705199, 2.765673, 26.971381], [5.701154, 2.766681, 35.096094], [5.704922, 2.763225, 43.208916], [2.847908, 0.129999, 22.916079], [2.846489, 0.122685, 31.034672], [2.847904, 0.122184, 39.153896], [2.858833, 0.128216, 47.264432], [0.044415, 2.95682, 31.03463], [0.046254, 2.957489, 39.153896], [0.026469, 2.929578, 47.261064]]}}, "run_times": ["r²SCAN relaxation of a strained layer in the DFT code, 4 runs (20 atoms): 57 to 153 s each on 16 vCPUs (AMD EPYC, Intel Xeon).", "r²SCAN bands and permittivity of a strained layer in the DFT code, 2 runs (20 atoms): 144 to 182 s each on 16 vCPUs (AMD EPYC, Intel Xeon).", "r²SCAN, HSE06, dielectric-dependent hybrid and spin–orbit levels of a strained layer in the DFT code, 2 runs (20 atoms): 193 to 219 s each on 16 vCPUs (AMD EPYC, Intel Xeon).", "r²SCAN relaxation of the superlattice (120 atoms): 358 s on 16 vCPUs (Intel Xeon)."]}